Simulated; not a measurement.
{"formula": "Ba7SrTi8O24", "space_group": "I4mm", "property": "core-level shift in X-ray photoemission", "of": {"line": "Sr 3d", "reference": "strontium, in space group 225"}, "method": {"name": "r²SCAN without spin–orbit coupling, with a core electron taken out of one atom in a supercell of 160 atoms, and the valence electrons relaxed (ΔSCF). Our own script subtracts the reference crystal's result", "program": "VASP 6.6.1, with our DFT code and pydefect 0.10.1 for a charged supercell's images", "known_error": "In our tests on 16 lines of oxides with a gap, 11 shifts were 0.4 to 1.5 eV above the measured ones, by 1.1 on average, and the others, which were Ti's and those of the narrow-gap Bi₂O₂Se, were up to 0.8 below them."}, "notes": ["The hole leaves the supercell charged. The screening part includes a correction of +0.27 eV for its periodic images, with the electrons' permittivity of 5.0 to 5.7 that our DFT code gives in r²SCAN.", "Counted from the valence band's top, as the known error's measurements of such crystals are too, a shift tells as much of that top as of the atom's charge. Counted from the Fermi level, as most spectra are, the line would lie higher by up to that top's real distance from the conduction band. The top is r²SCAN's, whose error differs between kinds of state, so a small shift between two crystals with unlike tops may be the functional's.", "A positive shift is a higher binding energy than the reference's. The initial-state part is from the level's depth in the ground state, and the screening part is positive where the hole is screened less well than in the reference. Satellites, vibrations and surfaces are left out.", "The level's depth is from the crystal's own cell, and the screening part from two runs of the supercell with the same settings, with the hole and without. There the hole's atom is a species of its own, and the others may have softer PAW files.", "The reference was calculated at its measured structure.", "The remaining notes are on the crystal's structure and ground state.", "The gap in r²SCAN is typically 20 to 30% too narrow, by our tests."], "structure": {"cell": {"a": 7.928, "c": 16.353}, "sites": [["Ba", "2a", 0, 0, 0], ["Ba", "2a", 0, 0, 0.2486], ["Ba", "2a", 0, 0, 0.4981], ["Ba", "4b", 0, 0.5, 0.2488], ["Ba", "4b", 0, 0.5, 0.499], ["Sr", "2a", 0, 0, 0.7528], ["Ti", "8c", 0.2482, 0.2482, 0.6292], ["Ti", "8c", 0.2489, 0.2489, 0.8774], ["O", "8c", 0.2455, 0.2455, 0.7406], ["O", "8c", 0.2494, 0.2494, 0.9894], ["O", "8d", 0.2466, 0, 0.8671], ["O", "8d", 0.2481, 0, 0.6189], ["O", "8d", 0.251, 0, 0.1201], ["O", "8d", 0.2511, 0, 0.3679]], "relaxed_in": "r²SCAN", "starting_structure": "an ordered model of a disordered alloy, made by putting other elements into a structure from the Materials Project or the Crystallography Open Database and relaxing it with the learned potential PET-OMat"}, "values": {"binding_energy_from_the_valence_band_top_eV": 131.62, "binding_energy_shift_eV": -2.58, "initial_state_part_eV": -4.15, "screening_part_eV": 1.57, "counted_from": "the valence band's top", "reference_counted_from": "the Fermi level"}, "ground_state": {"method": "r²SCAN", "program": "our DFT code", "energy_above_hull_meV_per_atom": 4, "magnetic_order": "none"}, "run_times": {"this_property": ["Our DFT code, r²SCAN DFPT permittivity and Born charges with their ground state (40 atoms, 36 k-points, further k-points of its own for the field's response): 67 s on 16 vCPUs (AMD EPYC).", "pydefect, image-charge correction: 2 s on 4 vCPUs (AMD EPYC).", "Its runs, timed or not, include those on its reference."]}}